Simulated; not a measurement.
{"formula": "BeI2", "space_group": "Ibam", "property": "point defect", "of": {"defect": "Sc on Be's site"}, "method": {"name": "r²SCAN+rVV10 supercell at one k-point, searched from several starting structures in PBEsol, corrected for its size, and set against HSE06's band edges", "program": "VASP 6.6.1, with our DFT code for the band edges and the permittivity, and pydefect 0.10.1 for the correction"}, "notes": ["Charges from +1 to −3 were calculated, in a supercell of 48 atoms whose images lie 12.0 Å apart. There, at one mean-value k-point, away from Γ, VASP relaxed 19 defect structures with PBEsol, and then, with r²SCAN+rVV10, the best at each charge that the defect held. A relaxation stops, often at its first step in the second functional, once it is predicted to gain under 4 meV more in the first or 8 meV in the second, and that gain is counted. One that runs out of steps may have up to 50 meV left. The size correction (after Kumagai and Oba) uses a static permittivity of 4.0 to 6.1 by axis.", "Only the nearest neighbours are listed, so longer bonds may be left out.", "The remaining notes are on the crystal's structure and ground state.", "A real form can lie above another if it is made at high pressure or temperature. DFT can also misrank two forms, as r²SCAN puts rutile above anatase, and hcp Co above bcc.", "The gap of a halide in r²SCAN+rVV10 is typically 25 to 35% too narrow, by our tests.", "With spin–orbit coupling a gap in r²SCAN+rVV10 is usually too narrow, so it needn't be nearer the real one than the gap without."], "caution": "Some of these results are doubtful; see the notes after them.", "values": {"stable_charges": null, "transition_levels": null, "formation_energy_with_fermi_level_at_valence_band_top_eV": null, "formation_energy_with_fermi_level_in_mid_gap_eV": null}, "structure": {"cell": {"a": 5.985, "b": 11.329, "c": 6.01}, "sites": [["Be", "4a", 0, 0, 0.25], ["I", "8j", 0.224, 0.1186, 0]], "relaxed_in": "r²SCAN+rVV10", "starting_structure": "a measured one from the Crystallography Open Database"}, "ground_state": {"method": "r²SCAN+rVV10", "program": "our DFT code", "energy_above_hull_meV_per_atom": 13, "magnetic_order": "none"}, "notes_on_the_results": {"notes": ["The band edges are HSE06's, by our DFT code, 4.8 eV apart. Aligned by the mean electrostatic potential, HSE06's valence-band top lies 0.38 eV below r²SCAN+rVV10's, and its conduction-band bottom 0.19 eV above r²SCAN+rVV10's, whose gap is 4.21 eV with the supercell's settings. These values leave out spin–orbit coupling, which narrows the ground state's gap by 0.34 eV. Unless it is said below, a deep level stays put while those edges move, so its depth changes by that edge's shift.", "The defect's levels aren't settled, since at a charge of −3 the whole cell rearranged. Started from the same rearrangement, the perfect supercell gains nothing that matters in PBEsol, so the rearrangement is the defect's own, and reaches too far for this cell.", "The study goes on without counting those runs of the defect, so none of the numbers below is settled. As the Fermi level rises through the gap, the defect's charge goes from +1 to 0, then −1. (+1/0) lies 2.55 eV above the valence-band top and 2.23 eV below the conduction-band bottom. (0/−1) lies 4.01 eV above the valence-band top and 0.77 eV below the conduction-band bottom. A missing state could only deepen the donor level.", "At a charge of +1, it has 4 I at 2.71 Å and 2 Be at 3.18 Å, where Be had 4 I at 2.42 Å and 2 Be at 3.01 Å. At a charge of 0, with one unpaired electron and 79% of the atoms' spin on one Sc, it has 2 Be at 2.74 to 3.30 Å and 4 I at 2.76 to 2.81 Å, where Be had 4 I at 2.42 Å and 1 Be at 3.01 Å. At a charge of −1, it has 1 Be at 2.46 Å and 4 I at 2.68 to 2.95 Å, where Be had 4 I at 2.42 Å, and lies 0.6 Å off the site, and one I atom has moved 0.9 Å away from the defect's site.", "Formation energy, not settled: 1.94 eV with the Fermi level in mid-gap (−0.45 eV at the valence-band top and 1.32 eV at the conduction-band bottom), with chemical potentials, counted from the elements at 0 K, of −2.88 eV for Sc and 0.00 eV for Be, in equilibrium with elemental Be and solid ScI₃ (structure by analogy). By these energies the crystal can't form from I₂ at 1000 K and 1 bar (−1.06 eV for I), so the growth that needs the least of that gas is taken, whether or not it is the best. Where the energy is below zero, the defect would form until it had moved the Fermi level.", "At a charge of 0 the defect can capture a hole from the valence-band top, which frees 2.55 eV. Its luminescence isn't settled, since its levels aren't, so these numbers are only for information. The atoms then move, by 4.5 amu^½ Å in mass-weighted distance, and give 0.57 eV to phonons, so the emission peaks at 1.97 eV. Of that relaxation, 0.09 eV is the correction for the cell's size, mostly for the ions' polarisation beyond it. The motion and its forces are only those within the cell. By the forces that set off that motion, the phonons' mean energy is 37 meV, and so the Huang–Rhys factor is 16. That makes the band 0.34 eV wide at half its height in the cold, and 0.44 eV at 300 K. The two states' parabolas cross 1.7 eV up, which is the classical barrier to capture without light. Any error in HSE06's gap passes into these energies.", "At a charge of −3 at least one starting structure didn't settle, or rearranged the whole cell, and is left out. Where Sc has a partly filled d or f shell, its levels are less sure, since r²SCAN misplaces such a shell.", "These further numbers aren't settled. Another state at a charge of −3 isn't counted, since the whole cell rearranged. If it is counted, then by r²SCAN+rVV10's own states, at +1, 0, −1, −2 and −3, (−1/−3) lies 0.42 eV below the conduction-band bottom.", "The remaining notes are on the crystal's structure and ground state.", "The crystal lies 13 meV per atom above another structure of this formula, a measured one (COD 1526855) in space group I4_1/acd."], "on_the_method": {"known_error": "Twenty donors' levels were 0.15 eV from measured ones on average, but the seven deeper than 0.1 eV were 0.4 off and the worst 1.4; formation energies were 0.5 eV off for Schottky and Frenkel pairs, nearly all in halides, and a like calculation of neutral oxygen vacancies was 0.8 eV off."}}, "run_times": {"this_property": ["Our DFT code, r²SCAN single point, 2 runs (6 atoms): 6 s (48 k-points) and 10 s (200 k-points) on 4 vCPUs (AMD EPYC).", "Our DFT code, r²SCAN single point with band energies, 3 runs (6 atoms, 48 k-points): from 6 s (bands at 11 k-points) to 11 s (bands at 77 k-points) on 4 vCPUs (AMD EPYC), summing to 24 s.", "Our DFT code, HSE06 single point with band energies (6 atoms, 32 k-points, bands at 4 k-points): 47 s on 16 vCPUs (Intel Xeon).", "Our DFT code, r²SCAN single point with band energies (6 atoms, 5×5×5 k-mesh, bands at 4 k-points): 6 s on 4 vCPUs (Intel Xeon).", "Our DFT code, r²SCAN DFPT Γ-point phonons, permittivity and Born charges with their ground state (6 atoms, 48 k-points, further k-points of its own for the field's response): 17 s on 16 vCPUs (Intel Xeon).", "pydefect, finite-size charge corrections, 23 runs: 1 to 4 s each on 4 vCPUs (AMD EPYC), summing to 55 s.", "Its runs, timed or not, include those on the perfect crystal, and any on an element, but not those behind its hull of competing phases."]}}